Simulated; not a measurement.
{"formula": "KNiAu3(CN)6", "space_group": "P312", "property": "electric field gradients and quadrupole couplings", "method": {"name": "r²SCAN", "program": "our DFT code", "known_error": "These runs use our DFT code's usual PAW data, as the ground state did."}, "notes": ["The gradients are for atoms at rest. Vzz is the tensor's principal value of largest size. A coupling is the size of eQVzz/h, for the isotope's tabulated quadrupole moment Q (Stone, IAEA, INDC(NDS)-0833, 2021).", "Spin–orbit coupling is left out, which can move the gradients at and beside Au. In our tests it moved some heavy elements' by next to nothing, and Bi's in Bi₂Se₃ by over half.", "The gradients are those of the magnetic state, whose order, uneven filling of the orbitals or slight distortion can give a site a gradient or an asymmetry that the structure's symmetry forbids. Where it makes a site's atoms differ, the largest is given. An NQR line leaves out the hyperfine field of that order, which would split it.", "The remaining notes are on the crystal's structure and ground state.", "With spin–orbit coupling a gap in r²SCAN is usually too narrow, so it needn't be nearer the real one than the gap without.", "r²SCAN can choose the wrong magnetic order, or give one to a crystal that really has none."], "caution": "The crystal's structure or ground state is in some doubt; see the notes after the results.", "structure": {"cell": {"a": 6.815, "c": 7.671}, "sites": [["K", "1a", 0, 0, 0], ["Ni", "1c", "1/3", "2/3", 0], ["Au", "3k", 0.8289, 0.1711, 0.5], ["C", "6l", 0.3398, 0.0093, 0.2853], ["N", "6l", 0.0923, 0.4267, 0.1623]], "relaxed_in": "r²SCAN", "starting_structure": "a calculated one from the Materials Project"}, "values": {"sites": {"K": {"Vzz_1e21_V_per_m2": 1.03, "asymmetry": 0.0, "isotope": "39K", "quadrupole_coupling_size_MHz": 1.5, "highest_NQR_line_MHz": 0.748}, "Ni": {"Vzz_1e21_V_per_m2": -0.59, "asymmetry": 0.0, "isotope": "61Ni", "quadrupole_coupling_size_MHz": 2.33, "highest_NQR_line_MHz": 1.16}, "Au": {"Vzz_1e21_V_per_m2": -85.4, "asymmetry": 0.06, "Vzz_axis": "towards a neighbouring C", "isotope": "197Au", "quadrupole_coupling_size_MHz": 1129, "highest_NQR_line_MHz": 565}, "C": {"Vzz_1e21_V_per_m2": -5.79, "asymmetry": 0.04}, "N": {"Vzz_1e21_V_per_m2": -6.25, "asymmetry": 0.06, "isotope": "14N", "quadrupole_coupling_size_MHz": 3.09, "highest_NQR_line_MHz": 2.36}}}, "ground_state": {"method": "r²SCAN", "program": "our DFT code", "energy_above_hull_meV_per_atom": 228, "magnetic_order": "ferromagnetic", "kind_of_order_is_decided_in_this_method": false}, "notes_on_the_results": {"notes": ["Among the atoms of Au, Vzz lies along 3 different directions.", "By Löwdin's projections in our DFT code, Au's d orbitals hold 9.50 electrons, and dxy + dx²−y² − (dxz + dyz)/2 − dz² is +0.38, with z along the axis of Vzz. These counts move charge from anions to cations, so they compare only between sites with like neighbours, and to about 0.03 electron. A positive imbalance makes Vzz more positive, but uneven p orbitals, which aren't counted, often outweigh it.", "The gradient at Au is less sure than the known error says. Those of linear gold(I) were 11 to 38% too small, and those of square-planar gold(III) up to 1.9 mm/s off, most of all where the measured one is near zero.", "The gradient at Ni is less sure than the known error says. In our repeats of gradients over 0.3 × 10²¹ V/m² that passed our other checks, our DFT code's and VASP's sizes differed by over a quarter at 17 of 48 sites of Ni, against 4% of the sites of most other elements.", "The remaining notes are on the crystal's structure and ground state.", "The magnetic order is undecided, since the lowest states are too close to rank with confidence.", "The gap depends on the order: in r²SCAN and on the same k-points, another state, with opposed spins and no net moment, has a gap that is 0.09 eV wider.", "Without a U, the gap in r²SCAN of a compound with moments on an open d shell can be several times too narrow."]}, "run_times": {"this_property": ["Our DFT code, r²SCAN single point with electric field gradients (17 atoms, 150 k-points, spin-polarised): 3.7 min on 4 vCPUs (Intel Xeon).", "Our DFT code, r²SCAN single point (17 atoms, 150 k-points, spin-polarised): 30 s on 16 vCPUs (AMD EPYC).", "Together these used 23 vCPU-minutes."]}}